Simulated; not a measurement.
{"formula": "Fe2RhPd3", "space_group": "Cmmm", "property": "orbital make-up of the electronic states", "method": {"name": "r²SCAN, with Löwdin's projections of the states", "program": "our DFT code", "known_error": "In our tests on 61 crystals, our DFT code and VASP agreed within 0.05 eV on a centre and 1 point on a share nine times in ten, but another choice of orbitals often changes a share by 10 to 60% of itself, and typically moves a centre by 0.1 eV, or by 0.3 for an early metal's d and 0.7 for a metal's p."}, "notes": ["Our DFT code projects the states on free atoms' orbitals, made orthogonal by Löwdin's method, and our own script averages over energy, so counts and shares are approximate.", "A shell's centre is the mean energy of the middle 80% of its filled states, over all its element's atoms, and its marks are the means around their 10% and 90% points. Its count includes its share of the bonds, so a formally empty shell has one too.", "Energies are from the Fermi level, and states are counted down to −12 eV. A shell may have gaps between its marks, so its centre is a mean and needn't be a level. Weight in a distant band can pull a mark far out, and the centre too.", "Densities of states are of both spins, and are converged to about 5%, except beside narrow peaks and in dips. Those at the Fermi level are averaged over about 0.1 eV, so beside a steep edge they take in its tail.", "The rest of the states lies in shells that aren't named, such as most elements' outer s, or in no orbital, as between the atoms. Most metals' empty p shells aren't projected on, so their neighbours' counts and shares take in part of that weight.", "The remaining notes are on the crystal's structure and ground state.", "r²SCAN puts the magnetic metals Cr, Fe and Co too low in energy beside many of their compounds, so one that has been made can seem unstable, most of all where that element is among its competing phases.", "r²SCAN can give a metal moments that are too large, or that the real one lacks, and can choose the wrong order."], "caution": "The crystal's structure or ground state is in some doubt; see the notes after the results.", "structure": {"cell": {"a": 3.989, "b": 11.558, "c": 3.664}, "sites": [["Fe", "4i", 0, 0.3408, 0], ["Rh", "2c", 0.5, 0, 0.5], ["Pd", "2a", 0, 0, 0], ["Pd", "4j", 0, 0.1714, 0.5]], "relaxed_in": "r²SCAN", "starting_structure": "a calculated one from the Alexandria database"}, "values": {"filled_shells": {"Fe 3d": {"electrons_per_atom": 6.4, "centre_eV": -3.89, "lower_mark_eV": -5.6, "upper_mark_eV": -1.3}, "Rh 4d": {"electrons_per_atom": 8.4, "centre_eV": -2.55, "lower_mark_eV": -5.2, "upper_mark_eV": -0.8}, "Pd 4d": {"electrons_per_atom": 9.3, "centre_eV": -3.35, "lower_mark_eV": -5.4, "upper_mark_eV": -1.3}}, "states_at_the_fermi_level_per_eV_per_atom": 0.51, "mean_states_per_eV_per_atom_in_ranges_from_the_fermi_level": {"−1.5 to 0 eV": 0.99, "−0.3 to 0 eV": 0.42, "0 to 0.3 eV": 0.76, "0 to 1.5 eV": 1.0}, "shares_at_the_fermi_level_percent": {"Fe 3d": 35, "Pd 4d": 24, "Rh 4d": 19, "the rest": 22}, "states_at_the_fermi_level_per_eV_per_atom_of_its_element": {"Fe 3d": 0.53, "Rh 4d": 0.58, "Pd 4d": 0.24}}, "ground_state": {"method": "r²SCAN", "program": "our DFT code", "energy_above_hull_meV_per_atom": 65, "magnetic_order": "ferromagnetic"}, "notes_on_the_results": {"notes": ["Within 1.5 eV of the Fermi level the density of states, per eV and atom and averaged over about 0.1 eV, is highest (1.56) at −1.15 eV. Within 1.5 eV of the Fermi level it is lowest (0.41) at −0.20 eV.", "The remaining notes are on the crystal's structure and ground state.", "The ground state leaves out spin–orbit coupling, which is strong on Rh, and can change or remove the moments, and with them the order and any gap."]}, "run_times": {"this_property": ["Our DFT code, r²SCAN single point with density of states (6 atoms, 10×10×10 k-mesh, 5,202-point k-mesh for the density of states, spin-polarised): 75 s on 16 vCPUs (Intel Xeon)."]}}